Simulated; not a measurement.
{"formula": "LaCuAl2", "space_group": "Cmcm", "property": "optical response and colour of a metal", "method": {"name": "r²SCAN", "program": "dft", "known_error": "In our tests on 21 metals, its reflectance near 633 nm missed the measured one by 4 percentage points in the median, but by 19 to 28 in copper, TiN and AuAl₂, and in an earlier test by 38 in VN."}, "notes": ["The spectrum is that of independent particles, without local fields or spin–orbit coupling. The free electrons' damping isn't calculated, but taken as 0.1 eV. The transitions between bands are smeared by 0.1 eV, and their lifetimes, which would smooth peaks and dips, are left out.", "A reflectance is a flat surface's at normal incidence, and the colour is that of its mirror reflection in daylight. They and ε are means over polarisations. The film is free-standing and has that mean ε, and the sunlight is AM1.5G. The sphere is far smaller than the wavelength, and a value for a range is a mean over photon energy.", "r²SCAN puts the filled d bands of Cu too high, so any transitions from them begin too low, in a true metal by some tenths of an eV. r²SCAN misplaces the f levels of La, so the transitions from or to them are unreliable.", "The lowest plasmon is taken as the first energy at which ε₁ rises through zero with an ε₂ under 2, or under 5 if that zero is sharp. The strongest peak of energy loss can lie far higher. Over 8 eV ε₁ often grazes zero, so the plasmon can be many eV wide, and another zero could have counted. Its energy hasn't been tested against measurement."], "values": {"unscreened_plasma_energy_of_free_electrons_eV": 4.34, "least_unscreened_plasma_energy_over_polarisations_eV": 3.05, "polarisation_of_plasmon_and_onset": "along c", "lowest_plasmon_eV": 12.88, "interband_onset_eV": null, "reflectance_percent": {"450 nm": 52, "550 nm": 50, "633 nm": 51, "650 nm": 51}, "permittivity_at_633_nm": {"ε1": -0.24, "ε2": 17}, "interband_ε2": {"0.5 eV": 47, "0.75 eV": 32, "1 eV": 21, "1.25 eV": 18, "1.5 eV": 18, "2 eV": 16, "3 eV": 12, "5 eV": 8.9}, "plasmonic_quality_−ε1/ε2_at_633_nm": 0.01, "colour_CIELAB": {"L*": 76, "a*": 1, "b*": -1, "C*": 2}, "sunlight_absorbed_by_an_opaque_piece_percent": 43, "daylight_through_a_10_nm_film_percent": 28, "width_of_hyperbolic_range_eV": 0.0, "absorption_of_a_small_sphere_in_water_um2_per_um3": {"400 to 700 nm": 18, "700 to 1350 nm": 7.2}, "mean_interband_ε2_from_800_to_2500_nm": 26}, "structure": {"cell": {"a": 4.311, "b": 17.874, "c": 4.365}, "sites": [["La", "4c", 0, 0.1103, 0.25], ["Cu", "4c", 0, 0.3227, 0.25], ["Al", "4c", 0, 0.46, 0.25], ["Al", "4c", 0, 0.7503, 0.25]], "relaxed_in": "r²SCAN", "starting_structure": "a calculated one from the Alexandria database"}, "ground_state": {"method": "r²SCAN", "program": "dft", "energy_above_hull_meV_per_atom": 18, "magnetic_order": "none"}, "notes_on_the_results": {"notes": ["The free electrons' plasma energy is 4.34 eV (4.8 along a, 3.0 along b and 4.9 along c). The plasmon is given for light polarised along c, where the crystal conducts best. That polarisation's ε₁ first rises through zero at 1.85 eV, but with an ε₂ of 17 that is too damped to count as a plasmon. The lowest zero that is sharp, or has little loss, is the plasmon at 12.88 eV.", "For light polarised along c, the ε₂ of the transitions between bands is already over 1 at 0.3 eV, the lowest energy that is looked at, so no onset is given. A clear window, in which it stays under 1 just above the plasmon, is looked for only where the plasmon lies under 5 eV.", "At 633 nm, by axis, ε is 0.47 + 16i along a, −1.5 + 17i along b and 0.32 + 16i along c. Depending on the polarisation, it reflects 50% along a, 53% along b and 50% along c, a contrast of 4 points by the unrounded values.", "The absorption of a small sphere of it in water has no strong, clear peak between 0.5 and 5 eV, but rises to 57 μm² per μm³ by 5 eV. The sphere's plasmon needs ε₁ near −3.5 and a small ε₂.", "From 3.48 eV to 4.80 eV, ε₁ is negative for one polarisation and positive for another, and that is the widest of several such stretches. But to count as hyperbolic it has to be larger in size than ε₂ in both, and no such range is 0.05 eV wide. Within that stretch it comes nearest at 3.84 eV, where ε is 2.4 + 8.0i along a, −2.0 + 9.4i along b and −0.13 + 8.3i along c."]}, "run_times": {"this_property": ["r²SCAN single point with independent-particle optics (8 atoms, 384 k-points, 192-point k-mesh for the optics, 111 bands, k·p interpolation between the k-points): 66 s on 4 vCPUs (AMD EPYC)."]}}